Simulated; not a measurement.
{"formula": "CoGa2Al", "space_group": "Cmcm", "property": "electric field gradients and quadrupole couplings", "method": {"name": "r²SCAN", "program": "dft", "known_error": "In our tests on 74 crystals, none a known magnet or with a U, 83 quadrupole couplings lay typically 10% from the measured ones, but small ones can be far off, and in four salts with nearly degenerate d orbitals Fe's Mössbauer splittings were mostly 1.6 to 3 times too large."}, "notes": ["The gradients are for atoms at rest. Vzz is the tensor's principal value of largest size. A coupling is the size of eQVzz/h, for the isotope's tabulated quadrupole moment Q (Stone, IAEA, INDC(NDS)-0833, 2021).", "The gradients are those of the magnetic state, whose order, uneven filling of the orbitals or slight distortion can give a site a gradient or an asymmetry that the structure's symmetry forbids. Where it makes a site's atoms differ, the largest is given. An NQR line leaves out the hyperfine field of that order, which would split it.", "The remaining notes are on the crystal's structure and ground state.", "r²SCAN puts the magnetic metals Cr, Fe and Co too low in energy beside many of their compounds, so one that has been made can seem unstable, most of all where that element is among its competing phases.", "r²SCAN can give a metal moments that are too large, or that the real one lacks, and can choose the wrong order."], "caution": "Some of these results are doubtful; see the notes after them.", "structure": {"cell": {"a": 3.064, "b": 9.016, "c": 8.043}, "sites": [["Co", "4c", 0, 0.235, 0.25], ["Ga", "8f", 0, 0.3619, 0.5395], ["Al", "4c", 0, 0.9522, 0.25]], "relaxed_in": "r²SCAN", "starting_structure": "a calculated one from the Alexandria database"}, "values": {"sites": {"Co": {"Vzz_1e21_V_per_m2": 5.88, "asymmetry": 0.03, "isotope": "59Co", "quadrupole_coupling_size_MHz": 59.7, "highest_NQR_line_MHz": 12.8}, "Ga": {"Vzz_1e21_V_per_m2": -4.86, "asymmetry": 0.39, "isotope": "69Ga", "quadrupole_coupling_size_MHz": 20.1, "highest_NQR_line_MHz": 10.3}, "Al": {"Vzz_1e21_V_per_m2": -3.69, "asymmetry": 0.68, "Vzz_axis": "along b (towards a neighbouring Co)", "isotope": "27Al", "quadrupole_coupling_size_MHz": 13.1, "highest_NQR_line_MHz": 3.65}}}, "ground_state": {"method": "r²SCAN", "program": "dft", "energy_above_hull_meV_per_atom": 87, "magnetic_order": "antiferromagnetic"}, "notes_on_the_results": {"notes": ["By Löwdin's projections, Al's p orbital along the axis of Vzz holds 0.79 electrons, and the two across it 0.57 each on average. These counts move charge from anions to cations, so they compare only between sites with like neighbours, and to about 0.03 electron. In our tests such counts followed large changes of a gradient, but not always those of about 10%.", "At Co and Ga, a coarser mesh of k-points may change the gradient by up to a quarter, or by 0.04 × 10²¹ V/m² where it is small."]}, "run_times": {"this_property": ["r²SCAN single point with electric field gradients, 2 runs (8 atoms, spin-polarised): 2.3 min (1,800 k-points) and 2.8 min (3,402 k-points) on 16 vCPUs (AMD EPYC).", "r²SCAN single point (8 atoms, 768 k-points, spin-polarised): 71 s on 16 vCPUs (AMD EPYC).", "Together these used 1.7 vCPU-hours."]}}